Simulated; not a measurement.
{"formula": "BaAg2InSe4", "space_group": "I-42m", "property": "relaxed structure and formation energy", "method": {"name": "r²SCAN+rVV10", "program": "dft"}, "notes": ["A learned potential took the relaxation's first steps, and DFT finished it. No distortion of lower symmetry was looked for, except any that an order of spins or orbitals brings, so the crystal may be unstable against one.", "The hull is built from a list of measured and predicted phases of these elements, in the same method. Most of those were relaxed by a learned potential and then loosely by DFT, which in a few left the potential's cell as it was.", "In our tests the cohesive energies of 22 transition metals missed by 0.4 eV per atom on average, and a compound carries its elements' errors in proportion.", "The states at the Fermi level are averaged over about 0.1 eV.", "The formation energy is relative to fcc Ag, bcc Ba, fcc In and trigonal Se.", "Our list of phases has no other structure of this formula, so none was compared."], "structure": {"cell": {"a": 7.241, "c": 8.169}, "sites": [["Ag", "4d", 0, 0.5, 0.25], ["Ba", "2a", 0, 0, 0], ["In", "2b", 0, 0, 0.5], ["Se", "8i", 0.2069, 0.2069, 0.3153]], "relaxed_in": "r²SCAN+rVV10", "before_relaxation": {"source": "a calculated one from the Alexandria database", "space_group": "I-42m", "cell": {"a": 7.33, "c": 8.408}, "sites": [["Ag", "4d", 0, 0.5, 0.25], ["Ba", "2a", 0, 0, 0], ["In", "2b", 0, 0, 0.5], ["Se", "8i", 0.2051, 0.2051, 0.3133]]}}, "values": {"formation_energy_eV_per_atom": -0.886, "energy_above_hull_meV_per_atom": 20, "cohesive_energy_eV_per_atom": 3.64, "band_gap_eV": 0.0, "states_at_fermi_level_per_eV_per_atom": 0.41, "unenhanced_sommerfeld_coefficient_mJ_per_K2_per_mol_of_atoms": 0.96, "density_g_per_cm3": 6.08, "volume_Å3_per_atom": 26.77, "magnetic_order": "none", "dimensions_of_bonding": 3, "is_polar": false, "nearest_neighbours_Å": {"In–Se": 2.6, "Ag–Se": 2.65, "Ba–Se": 3.34}, "neighbours": {"Ag": "4 Se at 2.65 Å [AgSe₄, with angles of 92 and 157°]", "Ba": "8 Se (4 at 3.34 and 4 at 3.36 Å) [BaSe₈ triangular dodecahedron]", "In": "4 Se at 2.60 Å [InSe₄ tetrahedron]", "Se": "1 In at 2.60 Å, 2 Ag at 2.65 Å and 2 Ba at 3.34 and 3.36 Å"}, "lowest_mixture_of_other_formulas": [{"formula": "Ag2Se", "space_group": "P2_12_12_1", "share_of_atoms": 0.375, "formation_energy_eV_per_atom": -0.125, "structure_is_from": "the Materials Project"}, {"formula": "Ba2In2Se5", "space_group": "Pbca", "share_of_atoms": 0.281, "formation_energy_eV_per_atom": -1.519, "structure_is_from": "the Materials Project"}, {"formula": "BaIn2Se4", "space_group": "Fddd", "share_of_atoms": 0.219, "formation_energy_eV_per_atom": -1.252, "structure_is_from": "the Materials Project"}, {"formula": "BaSe3", "space_group": "P-42_1m", "share_of_atoms": 0.125, "formation_energy_eV_per_atom": -1.266, "structure_is_from": "the Materials Project"}], "energy_above_that_mixture_meV_per_atom": 20}, "notes_on_the_results": {"notes": ["Through its 4 Se, Ag shares edges with 4 Ba, and corners with 4 Ag (Ag–Se–Ag 150°) and 4 In. Through its 8 Se, Ba shares edges with 8 Ag and 2 In, and corners with 8 Ba and 4 In. Through its 4 Se, In shares edges with 2 Ba, and corners with 8 Ag and 4 Ba.", "No lower state came from starting with parallel or opposed spins."], "on_the_method": {"known_error": "On compounds with a large volume per atom in our tests, it missed measured formation enthalpies by 0.06 eV per atom and volumes by 1.7% on average. Its competing phases and elements may have used any of our builds. Put on one zero, their energies agreed within 0.13 meV per atom in nine of ten, but about one magnetic run in fifty ended in another state."}}, "run_times": {"relaxation_and_ground_state": ["The learned potential PET-MAD, first guess at the structure, which DFT may not use (8 atoms): 13 s on 4 vCPUs (AMD EPYC).", "r²SCAN+rVV10 single point, 7 runs (8 atoms): from 11 s (192 k-points, light settings) to 28 s (192 k-points, spin-polarised, light settings) on 4 vCPUs (AMD EPYC), summing to 2.3 min.", "r²SCAN+rVV10 single point, 3 runs (16 atoms, 96 k-points, spin-polarised, light settings): 12 to 22 s each on 16 vCPUs (AMD EPYC), summing to 53 s.", "r²SCAN+rVV10 relaxation (8 atoms, 192 k-points, 6 steps): 12 s on 16 vCPUs (AMD EPYC).", "r²SCAN+rVV10 single point with band energies (8 atoms, 6×6×6 k-mesh, bands at 106 k-points): 17 s on 16 vCPUs (AMD EPYC).", "Together these used 32 vCPU-minutes."]}}